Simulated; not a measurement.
{"formula": "K8PaO6", "space_group": "R-3", "property": "orbital make-up of the electronic states", "method": {"name": "r²SCAN+rVV10, with Löwdin's projections of the states", "program": "our DFT code", "known_error": "In our tests on 61 crystals, our DFT code and VASP agreed within 0.05 eV on a centre and 1 point on a share nine times in ten, but another choice of orbitals often changes a share by 10 to 60% of itself, and typically moves a centre by 0.1 eV, or by 0.3 for an early metal's d and 0.7 for a metal's p."}, "notes": ["Our DFT code projects the states on free atoms' orbitals, made orthogonal by Löwdin's method, and our own script averages over energy, so counts and shares are approximate.", "A shell's centre is the mean energy of the middle 80% of its filled states, over all its element's atoms, and its marks are the means around their 10% and 90% points. Its count includes its share of the bonds, so a formally empty shell has one too.", "What a shell has below the lowest energy that is counted, as in the 2s bands of N, O and F, is left out, so its count can be short.", "Energies are from the Fermi level, and states are counted down to −12 eV, or −17 for K 3p. A shell may have gaps between its marks, so its centre is a mean and needn't be a level. Weight in a distant band can pull a mark far out, and the centre too.", "In reality the 5f states of Pa are much changed by spin–orbit coupling and by correlation, which are left out, so their figures are only a rough guide.", "Densities of states are of both spins, and are converged to about 5%, except beside narrow peaks and in dips. Those at the Fermi level are averaged over about 0.1 eV, so beside a steep edge they take in its tail.", "The empty d shell of K isn't projected on, though those of Ca, Sr and Ba are. So the other atoms' figures take in part of that weight, and can read up to about a fifth higher than they would beside one of those three.", "The d shell of Pa is wide enough to take in part of the neighbours' states, so its weight in the filled states and at the Fermi level can be too high.", "The remaining notes are on the crystal's structure and ground state.", "Few compounds of Pa have been made, so a missing competing phase is likelier than usual."], "caution": "Some of these results are doubtful; see the notes after them.", "structure": {"cell": {"a": 6.586, "c": 31.526}, "sites": [["K", "6c", 0, 0, 0.3333], ["K", "18f", 0, 0.3624, 0.0839], ["Pa", "3a", 0, 0, 0], ["O", "18f", 0, 0.2727, 0.9582]], "relaxed_in": "r²SCAN+rVV10", "starting_structure": "a calculated one from the Alexandria database"}, "values": {"filled_shells": {"K 3p": {"electrons_per_atom": 5.9, "centre_eV": -14.07, "lower_mark_eV": -14.7, "upper_mark_eV": -13.0}, "Pa 6d": {"electrons_per_atom": 1.7, "centre_eV": -2.74, "lower_mark_eV": -3.0, "upper_mark_eV": -2.5}, "Pa 5f": {"electrons_per_atom": 1.5, "centre_eV": -1.79, "lower_mark_eV": -2.1, "upper_mark_eV": -1.1}, "O 2p": {"electrons_per_atom": 5.0, "centre_eV": -1.86, "lower_mark_eV": -2.9, "upper_mark_eV": -1.1}}, "states_at_the_fermi_level_per_eV_per_atom": 0.11, "mean_states_per_eV_per_atom_in_ranges_from_the_fermi_level": {"−1.5 to 0 eV": 0.58, "−0.3 to 0 eV": 0.11, "0 to 0.3 eV": 0.11, "0 to 1.5 eV": 0.11}, "shares_at_the_fermi_level_percent": {"O 2p": 6, "Pa 5f": 1, "the rest": 93}, "states_at_the_fermi_level_per_eV_per_atom_of_its_element": {"Pa 6d": 0.004, "Pa 5f": 0.015, "O 2p": 0.017}}, "ground_state": {"method": "r²SCAN+rVV10", "program": "our DFT code", "energy_above_hull_meV_per_atom": 0, "magnetic_order": "none"}, "notes_on_the_results": {"notes": ["Within 1.5 eV of the Fermi level the density of states, per eV and atom and averaged over about 0.1 eV, is highest (2.32) at −1.10 eV. It stays above half of that from −1.33 to −0.98 eV. Unaveraged, it is under 0.002, as in a gap or a very light band, from about −0.93 to −0.68 eV.", "The rest of the states lies in shells that aren't named, such as most elements' outer s, or in no orbital, as between the atoms. At the Fermi level it is so large that the named shells are a poor description. Most metals' empty p shells aren't projected on, so their neighbours' counts and shares take in part of that weight.", "The remaining notes are on the crystal's structure and ground state.", "r²SCAN puts the filled 5f levels of protactinium too high and the empty ones too low, which can close a gap. Such salts are usually insulators, so the real crystal may well have a gap."]}, "run_times": {"this_property": ["Our DFT code, r²SCAN+rVV10 single point with density of states (15 atoms, 7×7×7 k-mesh, 12×12×12 k-mesh for the density of states): 88 s on 16 vCPUs (Intel Xeon)."]}}